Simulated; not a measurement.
{"formula": "Y3Fe5O12", "space_group": "Ia-3d", "property": "a calculation that gave no result", "of": "relaxed structure and ground state", "method": {"name": "vdW-DF-cx", "program": "VASP 6.6.1", "in_general": "The crystal is relaxed with density functional theory in VASP, a plane-wave PAW code, using vdW-DF-cx, a nonlocal van der Waals functional, with spin. DFT starts from a learned potential's guess (PET-MAD or PET-OMat) where that lies near the starting structure, and from the starting structure too where the guess goes far. A few collinear magnetic orders are tried wherever a moment survives, and the relaxation keeps the starting symmetry unless such an order lowers it. All this is at 0 K, for perfectly ordered crystals, without zero-point energy, spin–orbit coupling or a Hubbard U. VASP gives the energies, forces and stresses, and our own optimiser moves the atoms and the cell, with the stress corrected for the finite cutoff."}, "notes": ["Its times may leave out other runs that it had begun."], "structure": {"relaxed_in": null, "starting_structure": "a measured one from the Crystallography Open Database", "before_relaxation": {"space_group": "Ia-3d", "cell": {"a": 12.375}, "sites": [["Y", "24c", 0.125, 0, 0.25], ["Fe", "16a", 0, 0, 0], ["Fe", "24d", 0.375, 0, 0.25], ["O", "96h", 0.0269, 0.057, 0.6501]]}}, "notes_on_the_results": {"notes": ["It was stopped before it finished."]}, "run_times": {"this_calculation": ["The learned potential PET-OMat, first guess at the structure, which DFT may not use (80 atoms): 10 s on 4 vCPUs (Intel Xeon).", "VASP, vdW-DF-cx single point (80 atoms, 2×2×2 k-mesh, spin-polarised, light settings): 45 min on 32 vCPUs (Intel Xeon).", "The learned potential PET-OMat, finite-difference Hessian to precondition DFT's relaxation (80 atoms): 11 s on 4 vCPUs (AMD EPYC).", "VASP, vdW-DF-cx relaxation, unfinished (80 atoms, 3×3×3 k-mesh, spin-polarised): 10 h on 32 vCPUs (AMD EPYC).", "Together these used 344 vCPU-hours."]}}